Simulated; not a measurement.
{"what": "One Ar atom of 50 eV hits bare W(110), along the normal, as an ion from a plasma would", "aimed_at": "a point 0.1 Å from the middle of the widest gap between the top atoms", "series": "Other records change one of the energy, the projectile, the angle, the aim and the surface.", "method": "Born–Oppenheimer dynamics on r²SCAN forces from plane-wave PAW DFT in VASP, at a cutoff of 400 eV, with the PAW files W_sv_GW and Ar_GW, the Γ point, Gaussian smearing of 0.2 eV and no dipole correction. Our script moved the atoms by velocity Verlet, with a varying time step. The slab was relaxed in r²SCAN, to forces of 0.03 eV/Å, and starts at rest, with no thermal or zero-point motion. The Ar arrives as a neutral atom with 50 eV far from the surface, and stands for an ion that has been neutralised on its way in. The atoms at the slab's back are on weak springs, with friction and a mass of at least 16 daltons, so that they take up the shock as a deep solid would. Atoms over 5.4 Å to the side of the first contact have a weaker friction, which takes up what would have spread sideways, unless the projectile has touched them or they're off their sites. Spin-polarised states are tried as atoms come loose, but only for H and for those with two or more unpaired electrons when free, and not always for fast ones, which can be taken out from 1 Å beyond a bond's length. If a trial's state is lower, and the atom or group that gains the moment is loose, that gets the difference back as motion, having been pulled back by too high a state. Otherwise the difference is lost. Whatever comes clear of the slab is taken out of the cell, and its energy is corrected for the rest of its way by calculating it and the slab apart. The run ends 60 fs after the last atom had 1 eV or was on its way out, or at a limit of time or steps. It goes on for up to 510 fs after the hardest collision while a halogen, or a projectile heavier than He, is driven in and most of the energy is potential, since it may then rebound. If a bond has changed, an atom other than H is over 2 Å from its place, or the slab has gained or lost an atom, it's then relaxed with its back held, which is a sudden quench.", "surface": "The slab was cut from the bulk crystal, with 5 atomic layers. The lowest 2 are held at the bulk's places. For this impact it was repeated sideways, to 2.17 times the area. The cell is W₁₃₀, over 184 Å², and 8.9 Å thick. Here only 26 atoms count as its back, and the rest are free.", "known_errors": "This is one trajectory, and no yield or mean. The first collision changes smoothly with the aim and the energy, but what leaves and what damage stays can change wholly with a shift of a few tenths of an Å, as a real surface's vibrations would bring. The surface is undamaged, where one under a plasma is soon disordered. The electrons stay in their ground state, so an ion's neutralisation energy and any heating of the electrons are left out. Along the part of its path that lies no more than 1 Å outside the slab, Lindhard and Scharff's formula puts the projectile's loss to them at 3.2 eV (6% of its energy), which is only a rough guide for so slow an atom. The usual cells' sizes and frictions were tested with the learned potential NEP89 and a ZBL repulsion, on 780 impacts of Ar at 25 to 75 eV on 13 surfaces, against cells of about 800 to 1,500 atoms, which for the amorphous ones were wider but no deeper. The projectile's fate was the same in 97%, and the energy that it kept differed by a mean 0.4% of the impact's. Where either cell lost an atom off its top, both lost as many in about 70%. The counts of broken bonds differed by 28% of their mean. In r²SCAN this method passed our check against measured scattering and trapping of noble gases on Pt and W, which doesn't test damage or sputtering. For Xe of 4 to 14 eV on Pt(111), the 89 of 96 trajectories that left at the measured angles lost a mean 47% of their energy, against 53% measured at 800 K (Rettner, Barker and Bethune, Phys. Rev. Lett. 67, 2183 (1991), read off a later replot). Their mean error was 11% of the loss, and 34% of its larger changes, of which 94% had the right sign. That met the mark that we had set beforehand. Of He atoms of 8, 15 and 25 eV on W(100), in a narrower cell of 64 atoms with the c(2×2) reconstruction, 0 of 32, 4 of 32, 9 of 32 weren't reflected, which a thin slab and a short run overstate, against 1%, 6%, 20% measured (van Gorkum and Kornelsen, Radiat. Eff. 52, 25 (1980)). That met the mark that we had set beforehand.", "depths": "Depths count down from the host's top, which is the highest atom of its own elements in the slab at rest, outside any loose molecule, and are negative above that. Bonds are judged by distance.", "first_atoms_near_the_line_of_flight_in_r²SCAN": [{"atom": "W", "depth_Å": 0.0, "off_the_line_by_Å": 1.57, "bonded_to": "10 W", "its_shortest_bond_Å": 2.67, "Bader_charge_e": -0.06}, {"atom": "W", "depth_Å": 0.0, "off_the_line_by_Å": 1.73, "bonded_to": "10 W", "its_shortest_bond_Å": 2.67, "Bader_charge_e": -0.06}, {"atom": "W", "depth_Å": 0.0, "off_the_line_by_Å": 1.75, "bonded_to": "10 W", "its_shortest_bond_Å": 2.67, "Bader_charge_e": -0.06}, {"atom": "W", "depth_Å": 2.15, "off_the_line_by_Å": 0.51, "bonded_to": "14 W", "its_shortest_bond_Å": 2.67, "Bader_charge_e": 0.05}], "outcome_in_r²SCAN": "The Ar is reflected, and keeps 9.25 eV (18.5% of its energy). Nothing else leaves within 633 fs. No bond is left broken or new.", "the_trajectory_in_r²SCAN": {"fs": 633, "steps": 174, "the_projectile's_greatest_depth_Å": 0.86, "its_closest_approaches_Å": {"W": 1.48}, "what_came_clear": [{"what": "Ar", "through": "the top", "clear_after_fs": 144, "kinetic_energy_far_away_eV": 9.25, "degrees_from_the_normal": 28, "turned_by_degrees": 152, "cost_of_the_rest_of_its_way_when_taken_out_eV": 0.02}], "greatest_kinetic_energy_of_one_of_the_slab's_atoms_eV": {"W": {"in_the_trajectory": 13.71, "from_a_head-on_collision_of_two_free_atoms": 29.33}}, "where_the_energy_is_at_the_end_eV": {"the_motion_of_all_that_left": 9.25, "the_motion_of_all_that_stayed": 10.37, "potential_energy": 11.7, "taken_up_by_friction": 19.05, "lost_by_the_total's_error": -0.36}, "some_steps": {"columns": ["fs", "the projectile's depth, Å", "its kinetic energy, eV", "its nearest atom, Å", "the slab's kinetic energy, eV", "the potential energy, eV"], "rows": [[0.8, -3.97, 50.02, "W 4.27", 0.0, -0.02], [5.0, -3.32, 49.93, "W 3.67", 0.0, 0.05], [9.2, -2.67, 49.48, "W 3.10", 0.0, 0.49], [13.4, -2.02, 48.07, "W 2.56", 0.0, 1.89], [17.8, -1.37, 44.25, "W 2.09", 0.02, 5.69], [22.4, -0.73, 32.88, "W 1.76", 0.39, 16.73], [28.1, -0.1, 21.08, "W 1.71", 3.39, 25.55], [34.8, 0.53, 16.0, "W 1.71", 9.57, 24.24], [39.3, 0.83, 2.74, "W 1.48", 14.85, 32.6], [61.0, 0.06, 5.4, "W 2.00", 26.34, 18.5], [93.0, -1.62, 8.96, "W 2.82", 18.89, 22.39], [112.5, -2.77, 9.3, "W 3.31", 15.39, 25.35], [141.6, -4.49, 9.27, "W 4.66", 9.15, 30.19], [183.2, null, null, null, 12.4, 24.2], [602.8, null, null, null, 11.75, 11.13]]}}, "the_hardest_collision": {"about": "The step with the greatest force on the projectile, before anything had left. Its potential energy counts from the slab at rest and the projectile far away, and is a single point in each method on r²SCAN's structures. ", "fs": 39.3, "depth_Å": 0.83, "nearest_atom": "W", "distance_Å": 1.48, "r²SCAN_force_eV_per_Å": 79.6, "the_projectile's_kinetic_energy_eV": 2.74, "potential_energy_eV": {"r²SCAN": 32.6, "r²SCAN+rVV10": 32.32, "PBEsol": 30.95, "RPBE": 33.81}, "the_methods'_spread": "2.86 eV, which is 6% of the impact's energy"}, "starting_structure": {"about": "36 atoms at and beneath the first contact, relaxed in r²SCAN. All places are in Cartesian Å, with x and y from the aim, and z from the host's top. The line of flight crosses x = y = 0 at z = 0.00.", "cell": [[8.579, -10.784, 0.0], [13.821, 4.044, 0.0], [0.0, 0.0, 22.9]], "atoms": ["W 1.12 1.09 0.00", "W 0.65 -1.61 0.00", "W -1.74 -0.26 0.00", "W -1.26 2.44 0.00", "W 3.51 -0.26 0.00", "W -2.21 -2.95 0.00", "W 1.60 3.79 0.00", "W 3.03 -2.96 0.00", "W -4.12 1.09 0.00", "W 0.17 -4.30 0.00", "W 3.98 2.44 0.00", "W -4.59 -1.61 0.00", "W -0.78 5.13 0.00", "W -3.64 3.79 0.00", "W -0.31 0.41 -2.15", "W 2.08 -0.93 -2.15", "W -0.78 -2.28 -2.15", "W 2.55 1.76 -2.15", "W 0.17 3.11 -2.15", "W -2.69 1.76 -2.15", "W -3.17 -0.93 -2.15", "W 1.60 -3.63 -2.15", "W 4.94 0.42 -2.15", "W -2.21 4.46 -2.15", "W 4.46 -2.28 -2.15", "W -1.26 -4.98 -2.15", "W -3.64 -3.63 -2.15", "W 3.03 4.46 -2.15", "W -5.55 0.41 -2.15", "W 1.12 1.09 -4.40", "W 0.65 -1.61 -4.40", "W -1.74 -0.26 -4.40", "W -1.26 2.44 -4.40", "W 3.51 -0.26 -4.40", "W -2.21 -2.96 -4.40", "W 1.60 3.79 -4.40"]}, "run_times": ["r²SCAN relaxation in VASP, 2 runs (130 atoms): 6,508 to 8,967 s each on 32 vCPUs (AMD EPYC).", "single points of a free atom or molecule in VASP, in several spin states (r²SCAN) (1 atoms): 32 s on 16 vCPUs (AMD EPYC).", "a leg of a r²SCAN trajectory in VASP, 4 runs (131 atoms): 4,291 to 12,866 s each on 32 vCPUs (AMD EPYC, Intel Xeon).", "single points in VASP (r²SCAN, r²SCAN+rVV10, PBEsol, RPBE), 2 runs (130 to 131 atoms): 1,166 to 1,585 s each on 32 vCPUs (AMD EPYC, Intel Xeon).", "single points of a free atom or molecule in VASP, in several spin states (r²SCAN, r²SCAN+rVV10, PBEsol, RPBE) (1 atoms): 54 s on 16 vCPUs (AMD EPYC).", "r²SCAN single point in VASP, with Bader's charges by critic2 (130 atoms): 938 s on 32 vCPUs (AMD EPYC)."]}